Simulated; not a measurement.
{"formula": "Ba2SrCu2HgO6", "space_group": "P4/mmm", "property": "Bader charges", "method": {"name": "r²SCAN+U (U = 3 eV on Cu), with Bader's analysis of the density", "program": "our DFT code", "known_error": "In our tests on over 100 crystals, our DFT code's and VASP's mean charges of an element differed by 0.01 e in the median, and by about 0.3 e at most, in perchlorates, where our DFT code's match a calculation with all the electrons."}, "notes": ["Sites are numbered by element in the order of the structure's list, and are given only where an element's atoms differ by 0.05 e or more.", "A Bader charge is not an oxidation state: in a salt it's usually smaller, and in an alloy it also counts how the atoms share the space.", "Our own script averages the atoms' charges, and gives any maximum of the density on a bond between two like atoms of a non-metal or metalloid to those atoms.", "The values leave out spin–orbit coupling.", "The remaining notes are on the crystal's structure and ground state.", "In our tests on ten oxides and oxychlorides of divalent Cu, the gap in r²SCAN with a U missed measured ones by 0.4 eV on average, and was from 1.0 too narrow to 0.4 too wide.", "r²SCAN+U can choose the wrong magnetic order, or give one to a crystal that really has none."], "structure": {"cell": {"a": 3.911, "c": 13.006}, "sites": [["Ba", "2g", 0, 0, 0.2761], ["Sr", "1a", 0, 0, 0], ["Cu", "2h", 0.5, 0.5, 0.1308], ["Hg", "1d", 0.5, 0.5, 0.5], ["O", "2h", 0.5, 0.5, 0.3482], ["O", "4i", 0, 0.5, 0.1319]], "relaxed_in": "r²SCAN+U (U = 3 eV on Cu)", "starting_structure": "a calculated one from the Alexandria database"}, "values": {"mean_charges_e": {"Ba": 1.55, "Sr": 1.58, "Cu": 1.05, "Hg": 0.67, "O": -1.24}, "charges_of_unlike_sites_e": {"O1": -1.16, "O2": -1.28}, "mean_basin_volumes_Å3": {"Ba": 24.2, "Sr": 15.3, "Cu": 11.0, "Hg": 32.1, "O": 13.5}}, "ground_state": {"method": "r²SCAN+U", "program": "our DFT code", "energy_above_hull_meV_per_atom": 3, "magnetic_order": "antiferromagnetic"}, "run_times": {"this_property": ["Our DFT code, r²SCAN+U single point with Bader charges (24 atoms, 100 k-points, spin-polarised): 18 s on 16 vCPUs (AMD EPYC)."]}}